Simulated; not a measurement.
{"material": "amorphous Nb₀.₉Ga₀.₁O₂.₄ on monolayer WS₂", "family": "amorphous insulators on monolayer channels", "design": {"channel": "WS2", "host": "Nb", "guest": "Ga", "share": 0.1, "nitrogen": 0}, "what": "one periodic stack of amorphous Nb₀.₉Ga₀.₁O₂.₄ and monolayer WS₂, with two interfaces", "formula": "Ga3Nb29W12H8O81S24", "method": "A stack is periodic, with one perfect trigonal prismatic sheet of 12 formula units between the two faces of a film of the insulator. The film was melted and quenched alone by the learned potential PET-MAD, with every mass set to 25 u, and four hydrogens on each face, which extra anions balance (two H₂O in an oxide). Restraints kept it within 21 Å, the anions apart, and each hydrogen on an anion near its face. That potential, with D3's dispersion, laid the sheet on the film and set the stack's height. Then r²SCAN+rVV10 relaxed its atoms for up to about eight steps at Γ, and r²SCAN at one other k-point lined up the sheet and the film's middle by the potentials at their atoms. The insulator's edges are medians over 6 cells of the glass alone, which PET-MAD quenched and r²SCAN relaxed. They are from PBE0 with 1/ε∞ of exact exchange, in one snapshot of PET-MAD's zero-point and 300 K vibrations. The sheet is cut from the 2H crystal, as r²SCAN+rVV10 relaxes that. Its edges are the free sheet's in HSE06, each moved as spin–orbit coupling moves r²SCAN's. The code is our DFT code, but for the crystal, the spin–orbit shifts and the glass's ε∞, which are VASP's.", "check_against_measurements": {"summary": "This method failed its check, against 20 barriers for holes by photoemission on MoS₂ and WS₂ of one or more layers. A change of insulator was 1.31 eV off (root mean square), where 0.5 was allowed and predicting no change gives 1.28. The values were 1.0 eV off, and the worst, one each of TiO₂ and ZnO, 2.5 eV. Three changes of channel on silica were 0.95 eV off, against 0.57. Six conduction edges by internal photoemission were from 0.4 eV too low to 1.4 eV too high. These figures are from before hydrogen was tethered to the anions in the melt. The channel's gap, which the barrier for electrons subtracts, is unchecked, as are the density, the permittivity and the bonds.", "properties": {}}, "caveats": ["The barriers rest on the dipoles of the film's faces, which the potential and the assumed amount of hydrogen set, and the standard errors leave that out. The potential feels no long-range field, and nothing keeps a film unpolarised. So a stack's barriers are for the film's middle, between faces whose own can differ by 2 eV. An insulator that is grown on a sheet may meet it quite differently, and its screening of the sheet's gap isn't included.", "A stack has a gap if r²SCAN gives it over 0.3 eV at its one k-point. The others are averaged in, and the mean is unsound if they are the majority.", "By our own rule, a cell is partly crystallised if its cations' strongest Bragg peak is over half a perfect crystal's. Glassy ones have 0.15 to 0.4 of it, and some lie between.", "The hybrid's gaps of these glasses can miss those of real films by about 2 eV either way. Silica's is 9.9 eV against a measured 8.9 (Afanas'ev and Stesmans, 2000).", "The quick quench leaves defects in some films, such as molecules of water, or silicon with under four anions."], "this_stack": {"electron_barrier_ev": -0.473, "hole_barrier_ev": 3.791, "r2scan_gap_at_one_k_point_ev": 0.992}, "mean_of_all_stacks": {"electron_barrier_ev": -0.02, "hole_barrier_ev": 3.338, "percent_with_a_gap": 100.0}, "partly_crystallised": false, "strongest_bragg_peak_of_the_cations": 0.267, "closest_pair_across_without_hydrogen": {"atoms": "S–O", "angstrom": 2.84}, "hydrogens_on_no_anion": 0, "oxygens_with_two_or_more_hydrogens": 2, "quench_ps": 13.8, "structure_from_learned_potential": {"lattice_angstrom": [[10.97, 0.0, 0.0], [-5.485, 9.5, 0.0], [0.0, 0.0, 25.312]], "sites_fractional": [["W", 0.1505, 0.6553, 0.0682], ["S", 0.8163, 0.3212, 0.0059], ["S", 0.8172, 0.3223, 0.1296], ["W", 0.3162, 0.988, 0.0686], ["S", 0.9831, 0.6557, 0.0068], ["S", 0.9818, 0.6543, 0.1288], ["W", 0.15, 0.1554, 0.068], ["S", 0.8168, 0.8222, 0.0059], ["S", 0.8153, 0.8208, 0.1288], ["W", 0.3166, 0.4888, 0.0682], ["S", 0.9835, 0.1551, 0.0059], ["S", 0.9836, 0.1568, 0.1287], ["W", 0.4829, 0.8221, 0.0685], ["S", 0.151, 0.4896, 0.0063], ["S", 0.1497, 0.489, 0.1299], ["W", 0.4831, 0.3218, 0.0681], ["S", 0.1499, 0.9882, 0.0066], ["S", 0.1481, 0.9882, 0.1299], ["W", 0.6491, 0.6545, 0.0675], ["S", 0.3164, 0.322, 0.0064], ["S", 0.316, 0.3217, 0.1299], ["W", 0.8165, 0.9884, 0.0678], ["S", 0.4824, 0.6559, 0.0063], ["S", 0.4837, 0.6557, 0.1299], ["W", 0.6503, 0.1554, 0.0683], ["S", 0.3165, 0.822, 0.0067], ["S", 0.3159, 0.8216, 0.1305], ["W", 0.8154, 0.4872, 0.0676], ["S", 0.4831, 0.1546, 0.0068], ["S", 0.4836, 0.1555, 0.1301], ["W", 0.9823, 0.8218, 0.068], ["S", 0.6491, 0.4876, 0.0059], ["S", 0.6501, 0.4889, 0.1295], ["W", 0.9837, 0.3228, 0.0676], ["S", 0.6498, 0.9887, 0.0066], ["S", 0.6515, 0.9894, 0.13], ["O", 0.8096, 0.0807, 0.4187], ["Ga", 0.007, 0.3406, 0.7002], ["O", 0.741, 0.7252, 0.664], ["O", 0.5904, 0.1117, 0.6495], ["O", 0.5852, 0.6656, 0.3211], ["O", 0.0565, 0.4708, 0.7569], ["O", 0.9347, 0.6803, 0.3681], ["O", 0.0527, 0.5186, 0.6586], ["O", 0.9373, 0.1161, 0.3198], ["O", 0.7446, 0.6545, 0.7678], ["O", 0.3954, 0.0967, 0.4301], ["Nb", 0.773, 0.1623, 0.6176], ["O", 0.4609, 0.9088, 0.5006], ["Nb", 0.1613, 0.27, 0.6073], ["O", 0.4143, 0.6293, 0.4923], ["O", 0.448, 0.3911, 0.4801], ["O", 0.8482, 0.3192, 0.3608], ["Nb", 0.0642, 0.791, 0.3076], ["Nb", 0.456, 0.9803, 0.5772], ["O", 0.6812, 0.4934, 0.5358], ["O", 0.1683, 0.8767, 0.3808], ["O", 0.5431, 0.6312, 0.5887], ["O", 0.1549, 0.8359, 0.7497], ["Nb", 0.0889, 0.5464, 0.8387], ["O", 0.857, 0.2764, 0.4993], ["Nb", 0.5885, 0.2244, 0.716], ["O", 0.9066, 0.8487, 0.5689], ["O", 0.0343, 0.8611, 0.4792], ["O", 0.6386, 0.9508, 0.3169], ["O", 0.884, 0.0021, 0.4946], ["O", 0.4612, 0.5283, 0.6947], ["O", 0.945, 0.6447, 0.608], ["O", 0.3989, 0.0601, 0.7227], ["O", 0.3305, 0.0191, 0.6192], ["O", 0.8499, 0.684, 0.2787], ["O", 0.1882, 0.7822, 0.6592], ["O", 0.5759, 0.1573, 0.3463], ["O", 0.1616, 0.4353, 0.8637], ["O", 0.258, 0.5727, 0.5962], ["Nb", 0.5468, 0.5681, 0.5201], ["O", 0.3795, 0.7369, 0.2757], ["O", 0.9505, 0.1661, 0.735], ["O", 0.1819, 0.3431, 0.3274], ["O", 0.0845, 0.0706, 0.6022], ["O", 0.077, 0.3843, 0.429], ["O", 0.1914, 0.6967, 0.4505], ["O", 0.9624, 0.1622, 0.8505], ["O", 0.5734, 0.8137, 0.4181], ["O", 0.8838, 0.3535, 0.8456], ["Nb", 0.8835, 0.8901, 0.6383], ["O", 0.1031, 0.5941, 0.3343], ["O", 0.8153, 0.2991, 0.6861], ["O", 0.7874, 0.2, 0.2532], ["Nb", 0.4858, 0.7725, 0.331], ["Nb", 0.1266, 0.6488, 0.5883], ["O", 0.245, 0.1032, 0.513], ["O", 0.0171, 0.5367, 0.5354], ["O", 0.0255, 0.9196, 0.6887], ["Ga", 0.6964, 0.3271, 0.3853], ["O", 0.938, 0.6177, 0.7161], ["O", 0.9781, 0.9276, 0.7974], ["Nb", 0.7821, 0.1493, 0.3181], ["O", 0.6713, 0.43, 0.6802], ["Nb", 0.742, 0.646, 0.3375], ["Nb", 0.1174, 0.1449, 0.3435], ["O", 0.8053, 0.0078, 0.6412], ["Nb", 0.3916, 0.7642, 0.454], ["O", 0.6663, 0.0596, 0.5622], ["Nb", 0.4156, 0.6512, 0.6375], ["O", 0.6612, 0.4619, 0.3596], ["Nb", 0.1584, 0.4825, 0.3646], ["O", 0.0843, 0.1328, 0.413], ["O", 0.0807, 0.2164, 0.5257], ["O", 0.906, 0.9911, 0.2195], ["O", 0.4051, 0.8712, 0.3806], ["O", 0.216, 0.2621, 0.7836], ["O", 0.8185, 0.8233, 0.3821], ["O", 0.9801, 0.2706, 0.6161], ["Ga", 0.6438, 0.5734, 0.7085], ["O", 0.2597, 0.8167, 0.5587], ["Nb", 0.9595, 0.2141, 0.4658], ["O", 0.331, 0.369, 0.5808], ["Nb", 0.758, 0.8865, 0.4363], ["Nb", 0.3811, 0.0351, 0.3577], ["O", 0.2609, 0.1795, 0.6771], ["O", 0.285, 0.9154, 0.2921], ["O", 0.3427, 0.6104, 0.383], ["Nb", 0.4316, 0.2123, 0.4879], ["O", 0.2992, 0.1483, 0.3391], ["Nb", 0.8559, 0.4899, 0.6511], ["O", 0.326, 0.6693, 0.702], ["Nb", 0.9411, 0.7422, 0.773], ["Nb", 0.8009, 0.4296, 0.511], ["O", 0.1114, 0.6333, 0.906], ["Nb", 0.0471, 0.0105, 0.5271], ["Nb", 0.0512, 0.741, 0.4328], ["O", 0.6648, 0.2183, 0.7746], ["O", 0.9641, 0.6416, 0.825], ["O", 0.7924, 0.358, 0.5899], ["O", 0.6537, 0.3111, 0.4576], ["Nb", 0.1606, 0.6638, 0.7252], ["O", 0.4847, 0.3243, 0.7453], ["O", 0.6906, 0.7197, 0.4847], ["O", 0.0541, 0.9544, 0.3049], ["O", 0.1896, 0.3672, 0.6778], ["Nb", 0.0194, 0.1179, 0.7922], ["O", 0.889, 0.5632, 0.4577], ["O", 0.5042, 0.1623, 0.5447], ["O", 0.4778, 0.835, 0.6187], ["O", 0.0877, 0.7338, 0.2388], ["O", 0.2324, 0.6861, 0.8004], ["Nb", 0.2315, 0.9694, 0.6834], ["Nb", 0.3278, 0.3302, 0.7223], ["H", 0.8831, 0.0619, 0.2298], ["H", 0.0023, 0.6586, 0.2238], ["H", 0.9346, 0.9648, 0.2517], ["H", 0.3159, 0.8513, 0.2772], ["H", 0.8974, 0.2708, 0.85], ["H", 0.8075, 0.3232, 0.8194], ["H", 0.1131, 0.3345, 0.8707], ["H", 0.076, 0.6969, 0.911]]}, "structure_after_r2scan": {"lattice_angstrom": [[10.97, 0.0, 0.0], [-5.485, 9.5, 0.0], [0.0, 0.0, 25.312]], "sites_fractional": [["W", 0.0979, 0.6242, 0.0691], ["S", 0.7632, 0.2899, 0.0067], ["S", 0.7638, 0.2913, 0.1309], ["W", 0.2636, 0.9575, 0.0698], ["S", 0.9306, 0.6245, 0.0074], ["S", 0.9292, 0.6229, 0.1305], ["W", 0.0967, 0.1237, 0.0694], ["S", 0.764, 0.7909, 0.0067], ["S", 0.7613, 0.7878, 0.1304], ["W", 0.2633, 0.4572, 0.0691], ["S", 0.9305, 0.124, 0.0071], ["S", 0.9302, 0.1252, 0.1306], ["W", 0.4312, 0.7909, 0.0692], ["S", 0.0971, 0.4574, 0.0069], ["S", 0.0969, 0.4572, 0.1312], ["W", 0.4302, 0.2903, 0.0691], ["S", 0.0973, 0.9573, 0.0075], ["S", 0.0961, 0.957, 0.1318], ["W", 0.5966, 0.6231, 0.0683], ["S", 0.2631, 0.2902, 0.0072], ["S", 0.2636, 0.2907, 0.1312], ["W", 0.7637, 0.9568, 0.0692], ["S", 0.4294, 0.6238, 0.0068], ["S", 0.4309, 0.6236, 0.1309], ["W", 0.5972, 0.1239, 0.0693], ["S", 0.265, 0.7923, 0.0079], ["S", 0.2649, 0.7907, 0.1313], ["W", 0.7627, 0.4563, 0.0686], ["S", 0.4299, 0.1232, 0.0075], ["S", 0.4309, 0.1244, 0.1315], ["W", 0.9299, 0.791, 0.0693], ["S", 0.596, 0.4559, 0.0065], ["S", 0.5971, 0.4574, 0.1308], ["W", 0.9304, 0.2912, 0.0688], ["S", 0.5974, 0.9574, 0.0073], ["S", 0.5978, 0.9574, 0.1315], ["O", 0.8175, 0.0825, 0.4171], ["Ga", 0.0233, 0.3393, 0.7077], ["O", 0.7607, 0.7468, 0.6596], ["O", 0.6104, 0.1321, 0.6447], ["O", 0.6055, 0.6783, 0.3296], ["O", 0.0711, 0.4775, 0.7585], ["O", 0.9467, 0.6841, 0.3728], ["O", 0.0754, 0.5276, 0.658], ["O", 0.9375, 0.1069, 0.3187], ["O", 0.7694, 0.6746, 0.7621], ["O", 0.4173, 0.1228, 0.4301], ["Nb", 0.7993, 0.1782, 0.6137], ["O", 0.4813, 0.9227, 0.5021], ["Nb", 0.1814, 0.325, 0.5924], ["O", 0.425, 0.64, 0.4953], ["O", 0.4516, 0.4065, 0.4676], ["O", 0.8505, 0.3128, 0.3529], ["Nb", 0.0746, 0.7873, 0.3083], ["Nb", 0.4788, 0.0016, 0.5772], ["O", 0.6511, 0.4555, 0.5291], ["O", 0.183, 0.8856, 0.3815], ["O", 0.5598, 0.637, 0.5902], ["O", 0.1761, 0.8439, 0.7507], ["Nb", 0.1036, 0.5575, 0.8413], ["O", 0.8808, 0.3038, 0.4896], ["Nb", 0.6065, 0.2345, 0.714], ["O", 0.9608, 0.8885, 0.5714], ["O", 0.0586, 0.8949, 0.4779], ["O", 0.616, 0.9425, 0.309], ["O", 0.9107, 0.0275, 0.4943], ["O", 0.4804, 0.5347, 0.6916], ["O", 0.9651, 0.6563, 0.6078], ["O", 0.4267, 0.0645, 0.7237], ["O", 0.346, 0.0315, 0.6213], ["O", 0.8646, 0.6842, 0.2825], ["O", 0.2115, 0.7887, 0.6605], ["O", 0.5809, 0.1562, 0.343], ["O", 0.1775, 0.4479, 0.8665], ["O", 0.2764, 0.5743, 0.5968], ["Nb", 0.5398, 0.565, 0.5201], ["O", 0.3511, 0.6628, 0.2948], ["O", 0.9626, 0.1717, 0.7442], ["O", 0.1921, 0.3445, 0.3193], ["O", 0.1212, 0.1319, 0.5997], ["O", 0.0858, 0.3903, 0.4115], ["O", 0.2045, 0.7217, 0.4576], ["O", 0.9864, 0.1663, 0.8584], ["O", 0.5883, 0.8169, 0.4202], ["O", 0.901, 0.3616, 0.8477], ["Nb", 0.9121, 0.9131, 0.6384], ["O", 0.111, 0.6132, 0.3334], ["O", 0.8468, 0.3076, 0.6819], ["O", 0.7935, 0.19, 0.2492], ["Nb", 0.4955, 0.7698, 0.3386], ["Nb", 0.1492, 0.6612, 0.5891], ["O", 0.2777, 0.1362, 0.5122], ["O", 0.0381, 0.5461, 0.5372], ["O", 0.0449, 0.9252, 0.6876], ["Ga", 0.7055, 0.3247, 0.3803], ["O", 0.962, 0.6289, 0.7153], ["O", 0.0066, 0.9407, 0.7995], ["Nb", 0.7797, 0.1388, 0.3137], ["O", 0.6975, 0.4441, 0.6805], ["Nb", 0.7598, 0.6513, 0.3419], ["Nb", 0.1233, 0.1505, 0.3382], ["O", 0.8441, 0.0417, 0.6435], ["Nb", 0.4023, 0.779, 0.4555], ["O", 0.6874, 0.0686, 0.5604], ["Nb", 0.4408, 0.6664, 0.6378], ["O", 0.6718, 0.4645, 0.3599], ["Nb", 0.1908, 0.5081, 0.3505], ["O", 0.0966, 0.1465, 0.4083], ["O", 0.1131, 0.2534, 0.513], ["O", 0.8586, 0.9375, 0.2272], ["O", 0.418, 0.8787, 0.3866], ["O", 0.2363, 0.2833, 0.7854], ["O", 0.8359, 0.827, 0.3902], ["O", 0.9906, 0.2955, 0.5939], ["Ga", 0.6665, 0.5898, 0.7034], ["O", 0.2841, 0.8303, 0.561], ["Nb", 0.9777, 0.2304, 0.4539], ["O", 0.36, 0.3969, 0.567], ["Nb", 0.7727, 0.8895, 0.4433], ["Nb", 0.3875, 0.0443, 0.3593], ["O", 0.2712, 0.1701, 0.689], ["O", 0.302, 0.9155, 0.2946], ["O", 0.3469, 0.6157, 0.393], ["Nb", 0.4744, 0.2535, 0.485], ["O", 0.31, 0.1532, 0.3377], ["Nb", 0.883, 0.5019, 0.6513], ["O", 0.3411, 0.6675, 0.7031], ["Nb", 0.9633, 0.7563, 0.772], ["Nb", 0.8178, 0.4371, 0.5113], ["O", 0.1155, 0.6406, 0.9068], ["Nb", 0.0881, 0.0545, 0.5254], ["Nb", 0.065, 0.7624, 0.4364], ["O", 0.6926, 0.2361, 0.7708], ["O", 0.9774, 0.6456, 0.8222], ["O", 0.8035, 0.3752, 0.588], ["O", 0.6733, 0.3196, 0.4527], ["Nb", 0.1794, 0.6688, 0.7259], ["O", 0.4995, 0.3298, 0.7424], ["O", 0.7001, 0.726, 0.4914], ["O", 0.0691, 0.9547, 0.305], ["O", 0.1895, 0.3553, 0.6727], ["Nb", 0.045, 0.1306, 0.7993], ["O", 0.8993, 0.5943, 0.4689], ["O", 0.5188, 0.1686, 0.5431], ["O", 0.4999, 0.848, 0.6215], ["O", 0.1014, 0.7433, 0.2383], ["O", 0.2481, 0.6932, 0.8013], ["Nb", 0.2549, 0.9773, 0.6859], ["Nb", 0.3406, 0.3366, 0.7222], ["H", 0.8742, 0.0323, 0.2284], ["H", 0.0221, 0.6704, 0.219], ["H", 0.9335, 0.9415, 0.2487], ["H", 0.3326, 0.8675, 0.2703], ["H", 0.913, 0.28, 0.8554], ["H", 0.8275, 0.3305, 0.8203], ["H", 0.1399, 0.3565, 0.8829], ["H", 0.0736, 0.6931, 0.9205]]}, "definitions": "The barrier for holes is the channel's valence edge less the insulator's, and that for electrons is the insulator's conduction edge less the channel's. By our own rule, the glass's valence edge passes over one filled level for every 20 anions, which in oxides usually puts it 0.2 to 0.7 eV under the highest, and with nitrogen can put it further. Its conduction edge passes over up to as many empty levels that are spread over fewer than ten atoms.", "run_times": ["r²SCAN and HSE06 on the channel in our DFT code, 2 runs (3 to 12 atoms): 22 to 28 s each on 16 vCPUs (AMD EPYC, Intel Xeon).", "melt, quench and vibrations of the glass with PET-MAD, 6 runs (102 atoms): 2,081 to 2,597 s each on 4 vCPUs (AMD EPYC).", "r²SCAN relaxation of the glass in our DFT code, 6 runs (102 atoms): 242 to 1,016 s each on 16 vCPUs (AMD EPYC, Intel Xeon).", "levels of the glass in our DFT code, once with HSE06 and twice with dielectric-dependent PBE0, 6 runs (102 atoms): 358 to 429 s each on 16 vCPUs (AMD EPYC).", "melt and quench of the film with PET-MAD, 16 runs (121 atoms): 772 to 2,103 s each on 4 vCPUs (AMD EPYC, Intel Xeon).", "relaxation of the sheet on the film with PET-MAD and D3, 16 runs (157 atoms): 383 to 589 s each on 4 vCPUs (AMD EPYC, Intel Xeon).", "r²SCAN+rVV10 relaxation of the stack in our DFT code, 16 runs (157 atoms): 59 to 190 s each on 16 vCPUs (AMD EPYC, Intel Xeon)."]}